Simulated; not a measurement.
{"series": "The resistance of the (332)[1-10] symmetric tilt boundary in C11b conductors", "what_changes": "the conductor, and with it any crystal structure and the boundary's lowest form, such as which element lies on its plane", "about": "These values are gathered from the members' own records, and the series may have further members that aren't given here. A pair of members is compared in the methods that have both. The methods disagree on it if two put it in opposite orders, each by more than any stated margin, and it's otherwise too close to tell if one is within that margin. Signs are counted likewise. A percentage is null where the mean size is within the margin. Agreement between methods doesn't show that they're right.", "quantities": [{"quantity": "the specific resistance at 300 K, in fΩ m²", "methods_and_checks": [{"for": ["MoSi2 (C11b)"], "about": "Landauer transmission from plane-wave DFT, in r²SCAN, PBEsol and LAK (the meta-GGA of Lebeda, Aschebrock and Kümmel), across one flat, ordered boundary that r²SCAN relaxed from potentials' proposals. The resistance leaves out the perfect crystals' ballistic one. We found no usable measurement of the resistance of a boundary or fault in such a compound. On elemental metals' clean boundaries this method missed its lab check, as in earlier studies, since real polycrystals resisted up to several times as much."}, {"for": ["WSi2 (C11b)"], "about": "Landauer transmission from plane-wave DFT, in r²SCAN, PBEsol, LAK (the meta-GGA of Lebeda, Aschebrock and Kümmel) and PBEsol+SOC (with spin–orbit coupling), across one flat, ordered boundary that r²SCAN relaxed from potentials' proposals. The resistance leaves out the perfect crystals' ballistic one. We found no usable measurement of the resistance of a boundary or fault in such a compound. On elemental metals' clean boundaries this method missed its lab check, as in earlier studies, since real polycrystals resisted up to several times as much."}], "members": [{"member": "MoSi2 (C11b)", "note": "In r²SCAN, PBEsol and LAK: a crystal has few channels. ", "r²SCAN": 16.7, "PBEsol": 14.6, "LAK": 19.7}, {"member": "WSi2 (C11b)", "note": "In r²SCAN, PBEsol, LAK and PBEsol+SOC: a crystal has few channels. ", "r²SCAN": 32.9, "PBEsol": 28.6, "LAK": 33.0, "PBEsol+SOC": 26.9}], "agreement": {"margin": 0.02, "all methods": {"on_each_member's_sign": {"agree": 2, "disagree": 0}, "on_each_pair's_order": {"agree": 1, "disagree": 0}}, "PBEsol against r²SCAN": {"on_each_member's_sign": {"agree": 2, "disagree": 0}, "on_each_pair's_order": {"agree": 1, "disagree": 0}, "mean_difference": -3.2, "mean_absolute_difference_as_percent_of_the_mean_size": 12.9, "mean_absolute_difference_in_changes_between_members_as_percent_of_their_mean_size": 13.6}, "LAK against r²SCAN": {"on_each_member's_sign": {"agree": 2, "disagree": 0}, "on_each_pair's_order": {"agree": 1, "disagree": 0}, "mean_difference": 1.55, "mean_absolute_difference_as_percent_of_the_mean_size": 6.3, "mean_absolute_difference_in_changes_between_members_as_percent_of_their_mean_size": 17.9}}}]}